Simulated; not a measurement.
{"formula": "YPd5Au2", "space_group": "I4/mmm", "property": "electric field gradients and quadrupole couplings", "method": {"name": "r²SCAN", "program": "our DFT code", "known_error": "These runs use's own PAW data, which differ from the ground state's."}, "notes": ["The gradients are for atoms at rest. Vzz is the tensor's principal value of largest size. A coupling is the size of eQVzz/h, for the isotope's tabulated quadrupole moment Q (Stone, IAEA, INDC(NDS)-0833, 2021). A site's number counts its element's sites in the structure's order.", "Spin–orbit coupling is left out, which can move the gradients at and beside Au. In our tests it moved some heavy elements' by next to nothing, and Bi's in Bi₂Se₃ by over half."], "caution": "Some of these results are doubtful; see the notes after them.", "values": {"sites": {"Y": {"Vzz_1e21_V_per_m2": 0.6, "asymmetry": 0.0}, "Pd1": {"Vzz_1e21_V_per_m2": -9.77, "asymmetry": 0.0, "isotope": "105Pd", "quadrupole_coupling_size_MHz": 156, "highest_NQR_line_MHz": 46.8}, "Pd2": {"Vzz_1e21_V_per_m2": -5.12, "asymmetry": 0.09, "isotope": "105Pd", "quadrupole_coupling_size_MHz": 81.7, "highest_NQR_line_MHz": 24.5}, "Au": {"Vzz_1e21_V_per_m2": -0.62, "asymmetry": 0.0, "Vzz_axis": "along c", "isotope": "197Au", "quadrupole_coupling_size_MHz": 8.2, "highest_NQR_line_MHz": 4.1}}}, "structure": {"cell": {"a": 4.101, "c": 15.896}, "sites": [["Y", "2a", 0, 0, 0], ["Pd", "2b", 0, 0, 0.5], ["Pd", "8g", 0, 0.5, 0.1269], ["Au", "4e", 0, 0, 0.2517]], "relaxed_in": "r²SCAN", "starting_structure": "a calculated one from the Alexandria database"}, "ground_state": {"method": "r²SCAN", "program": "our DFT code", "energy_above_hull_meV_per_atom": 17, "magnetic_order": "none"}, "notes_on_the_results": {"notes": ["By Löwdin's projections in our DFT code, Au's d orbitals hold 9.74 electrons, and dxy + dx²−y² − (dxz + dyz)/2 − dz² is 0.00, with z along the axis of Vzz. These counts move charge from anions to cations, so they compare only between sites with like neighbours, and to about 0.03 electron. A positive imbalance makes Vzz more positive, but uneven p orbitals, which aren't counted, often outweigh it.", "The gradient at Pd1 and Pd2 is what is left of large parts that cancel. In our repeats of gradients over 0.3 × 10²¹ V/m² that passed our other checks, our DFT code's and VASP's sizes differed by over a quarter at 3 of 36 sites of Pd.", "The gradient at Au is less sure than the known error says. Those of linear gold(I) were 11 to 38% too small, and those of square-planar gold(III) up to 1.9 mm/s off, most of all where the measured one is near zero.", "At Y, Pd1 and Pd2, a coarser mesh of k-points may change the gradient by up to a quarter, or by 0.04 × 10²¹ V/m² where it is small.", "The remaining notes are on the crystal's structure and ground state.", "Another structure of this formula, one from Alexandria in space group Pbam, lies 10 meV per atom below the crystal."]}, "run_times": {"this_property": ["Our DFT code, r²SCAN single point with electric field gradients (8 atoms, 3,087 k-points): 68 s on 4 vCPUs (Intel Xeon).", "Our DFT code, r²SCAN single point with electric field gradients on a coarser k-mesh as a check (8 atoms, 1,600 k-points): 30 s on 4 vCPUs (Intel Xeon).", "Our DFT code, r²SCAN single point (8 atoms, 800 k-points): 25 s on 4 vCPUs (AMD EPYC).", "Together these used 8.2 vCPU-minutes."]}}